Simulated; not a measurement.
{"formula": "Th2ZrB6C3", "space_group": "P6/mmm", "property": "optical response and colour of a metal", "method": {"name": "r²SCAN", "program": "dft", "known_error": "In our tests on 21 metals, its reflectance near 633 nm missed the measured one by 4 percentage points in the median, but by 19 to 28 in copper, TiN and AuAl₂, and in an earlier test by 38 in VN."}, "notes": ["The spectrum is that of independent particles, without local fields or spin–orbit coupling. The free electrons' damping isn't calculated, but taken as 0.1 eV. The transitions between bands are smeared by 0.1 eV, and their lifetimes, which would smooth peaks and dips, are left out.", "A reflectance is a flat surface's at normal incidence, and the colour is that of its mirror reflection in daylight. They and ε are means over polarisations. The film is free-standing and has that mean ε, and the sunlight is AM1.5G. The sphere is far smaller than the wavelength, and a value for a range is a mean over photon energy. The dip is the lowest clear local minimum from 390 to 750 nm, and its place is only rough.", "The lowest plasmon is taken as the first energy at which ε₁ rises through zero with an ε₂ under 2, or under 5 if that zero is sharp. The strongest peak of energy loss can lie far higher. Over 8 eV ε₁ often grazes zero, so the plasmon can be many eV wide, and another zero could have counted. Its energy hasn't been tested against measurement."], "structure": {"cell": {"a": 6.63, "c": 3.597}, "sites": [["Th", "2c", "1/3", "2/3", 0], ["Zr", "1a", 0, 0, 0], ["B", "6k", 0.2724, 0, 0.5], ["C", "3g", 0.5, 0, 0.5]], "relaxed_in": "r²SCAN", "starting_structure": "a calculated one, made by putting other elements into a structure from the Materials Project or the Crystallography Open Database and relaxing it with the learned potential PET-OMat"}, "values": {"unscreened_plasma_energy_of_free_electrons_eV": 3.32, "least_unscreened_plasma_energy_over_polarisations_eV": 3.11, "polarisation_of_plasmon_and_onset": "along c", "lowest_plasmon_eV": 17.41, "interband_onset_eV": null, "reflectance_percent": {"450 nm": 36, "550 nm": 43, "633 nm": 48, "650 nm": 49}, "permittivity_at_633_nm": {"ε1": 1.3, "ε2": 13}, "dip_in_reflectance": {"wavelength_nm": 460, "reflectance_percent": 35}, "interband_ε2": {"0.5 eV": 49, "0.75 eV": 42, "1 eV": 42, "1.25 eV": 30, "1.5 eV": 17, "2 eV": 13, "3 eV": 12, "5 eV": 8.4}, "colour_CIELAB": {"L*": 72, "a*": 3, "b*": 8, "C*": 8}, "sunlight_absorbed_by_an_opaque_piece_percent": 46, "daylight_through_a_10_nm_film_percent": 35, "width_of_hyperbolic_range_eV": 0.0, "absorption_of_a_small_sphere_in_water_um2_per_um3": {"400 to 700 nm": 19, "700 to 1350 nm": 6.4}, "mean_interband_ε2_from_800_to_2500_nm": 36}, "ground_state": {"method": "r²SCAN", "program": "dft", "energy_above_hull_meV_per_atom": 0, "magnetic_order": "none"}, "notes_on_the_results": {"notes": ["The free electrons' plasma energy is 3.32 eV (3.1 across c and 3.7 along c). The plasmon is given for light polarised along c, where the crystal conducts best. That polarisation's ε₁ first rises through zero at 2.17 eV, but with an ε₂ of 5.2 that is too damped to count as a plasmon. The lowest zero that is sharp, or has little loss, is the plasmon at 17.41 eV.", "Up to 8 eV, the mean ε₂ of the transitions between bands has a local peak of 12 at 3.0 eV. For light polarised along c, the ε₂ of the transitions between bands is already over 1 at 0.3 eV, the lowest energy that is looked at, so no onset is given. A clear window, in which it stays under 1 just above the plasmon, is looked for only where the plasmon lies under 5 eV.", "At 633 nm, by axis, ε is 3.9 + 16i across c and −3.7 + 6.3i along c. Depending on the polarisation, it reflects 47% across c and 51% along c, a contrast of 5 points by the unrounded values.", "Between 0.5 and 5 eV, a small sphere of it in water absorbs with its most prominent peak at 2.56 eV, where its cross-section for each volume is 21 μm² per μm³ and ε is 0.32 + 11i for the polarisation that absorbs most. By 5 eV that cross-section has risen further, to 42. The sphere's plasmon needs ε₁ near −3.5 and a small ε₂.", "From 7.18 eV to 7.73 eV, ε₁ is negative for one polarisation and positive for another, and that is the widest of several such stretches. But to count as hyperbolic it has to be larger in size than ε₂ in both, and no such range is 0.05 eV wide. Within that stretch it comes nearest at 7.44 eV, where ε is 1.3 + 6.5i across c and −0.61 + 7.1i along c."]}, "run_times": {"this_property": ["r²SCAN single point with independent-particle optics (12 atoms, 588 k-points, 108 bands, k·p interpolation between the k-points): 31 s on 4 vCPUs (AMD EPYC)."]}}